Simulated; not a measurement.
{"formula": "MnRh4ZnGa2", "space_group": "P4/mmm", "property": "altermagnetism and spin splitting", "method": {"name": "r²SCAN", "program": "dft", "known_error": "Its classing of a given order agreed with a second analysis for all 137 antiferromagnets in our tests, so it is as sure as the calculated order and structure."}, "notes": ["In the calculated order, spins are opposed in half of the Mn–Mn pairs at 4.24 Å and in all at 6.00 Å. The real crystal's pattern can be another.", "The remaining notes are on the crystal's structure and ground state.", "r²SCAN can give a metal moments that are too large, or that the real one lacks, and can choose the wrong order."], "structure": {"cell": {"a": 4.241, "c": 6.003}, "sites": [["Mn", "1a", 0, 0, 0], ["Rh", "4i", 0, 0.5, 0.2521], ["Zn", "1d", 0.5, 0.5, 0.5], ["Ga", "1b", 0, 0, 0.5], ["Ga", "1c", 0.5, 0.5, 0]], "relaxed_in": "r²SCAN", "starting_structure": "a calculated one from the Open Quantum Materials Database"}, "values": {"is_altermagnet": false, "largest_spin_moment_within_a_sphere_μB": 3.87}, "ground_state": {"method": "r²SCAN", "program": "dft", "energy_above_hull_meV_per_atom": 0, "magnetic_order": "antiferromagnetic"}, "notes_on_the_results": {"notes": ["It isn't an altermagnet, since a translation takes one spin's atoms to the other's, which makes the two spins' bands the same at every k-point. None of the orders that were searched is one."]}}